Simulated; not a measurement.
{"case": "H as an interstitial at the interface of NiSi(001) on Si(001)", "method": "The results below are calculated by density functional theory, and not measured. Each follows the name of its functional. The learned potential PET-MAD relaxed 356 starting structures. From its lowest, the roomiest holes and displacements of the best, r²SCAN in our DFT code (PAW, 500 eV, Gaussian smearing of 0.1 eV) relaxed 35 to 0.02 eV/Å on a shifted 3×2 k-mesh, and gave the listed sites' values on 5×4. The slab has a dipole correction. Its two ends are held, at the distance that PET-MAD's relaxation or else the clean cell gave, unless r²SCAN's stress across it was over 0.3 GPa and so reset that. HSE06, also in our DFT code, ran on the whole cell at r²SCAN's structures. Its value is its difference from r²SCAN on 3×2, added to r²SCAN's. Taking that on 2×2 instead moves the energies and shifts that are given by up to 0.01 eV. For 3 of HSE06's sites our DFT code warned that a state with a gap or unpaired electrons might lie lower, which wasn't pursued. Band edges are the bulk crystal's in the same functional, placed in the cell by the potential at its atoms. For the lower density, only each region's lowest site, and any undistorted rival of a distorted one, were relaxed again by r²SCAN in a wider cell, with spin where they had it and values on 2×3. The meshes leave a change of under about 0.03 eV between the densities unresolved. A site has spin only where a moment is given. Nothing has spin–orbit coupling.", "check_against_measurements": "This method failed its check against measurements: r²SCAN missed 14 segregation and partition energies at silicides and germanides by 0.46 eV (root mean square), against 0.28 eV for guessing zero, though nearly all of those rest on one study each and about half weren't at equilibrium. Its shifts at the lowest site missed 22 measured changes in the effective barrier, mostly at unknown densities of dopant, by 0.26 eV, against 0.29 eV for guessing no change, and had the right sign for only 11 of the 15 that were 0.1 eV or more. No measurement tested the segregation energy from the semiconductor's interior, which site is lowest, the barriers themselves, or any value in HSE06 or at the lower density.", "numerical_checks": "In 24 cases at contacts, r²SCAN single points in VASP came within 0.08 eV of our DFT code's for one segregation energy each and any shift, and a finer k-mesh moved those by up to 0.04 eV. A longer search found no lower site for that energy but for a form of Se in Si that only a dense sheet can take. A slab thinner by a fifth moved four dopants' energies at one contact by up to 0.07 eV from the semiconductor's interior and 0.13 eV from the metal's.", "limits": "This is one ordered interface at 0 K, with one dopant atom in each cell. It has no steps, dislocations, vacancies, clusters or second phases, which can dominate a real sample, and nothing tests whether so much of the dopant would dissolve.", "interface": "Calculated figures here are r²SCAN's, unless another method is named. NiSi (MnP type, space group Pnma, with a = 5.11, b = 3.35 and c = 5.57 Å before straining) is laid with its (001) face on Si(001), and its [2 1 0] direction along the semiconductor's [0 1 0]. The semiconductor has r²SCAN's own lattice, and the contact is strained to fit it, by +1.3% along that direction and +2.7% across it, with a shear strain of 0.5%. That leaves it under a mean tension of 3.5 GPa, which a relaxed film lacks. That stress lowers a dopant's energy inside the contact by about 0.11 eV for each 5 Å³ that it adds, and does the opposite for one that shrinks the crystal. This orientation was picked because it fits a small cell, and needn't be the one in which a real film grows. The Si ends in a plane of 5 Si (a whole one has 6), with 1 bond between those atoms. The next plane has 1 Ni, and the one over it 6 Si. At the interface, 1 Si and 1 Ni lie off the contact's own sites, and are counted with it. The bonds from the semiconductor to the contact, up to 1.2 times the sum of the covalent radii, are 8 Si–Ni of 2.30 to 2.79 Å and 7 Si–Si of 2.32 to 2.61 Å. The slab has 30 Å of the semiconductor under 17 Å of the contact. The contact's far face is held on the strained crystal's sites, and is bare. Hydrogen closes every bond of the semiconductor's far face. The learned potential PET-MAD searched over where each crystal ends and how the two lie, with single atoms of Ni and Si added or removed, and r²SCAN relaxed 10 of its lowest structures. The lowest of those was taken. Short anneals with that potential then found no lower arrangement of the same atoms, and in r²SCAN another is only 0.07 eV higher. The search may have missed a lower structure, and kept only abrupt ones, so any mixing or further reaction of the two crystals is left out. The structure wasn't compared with a measured one.", "definitions": "The segregation energy is that of the cell with H on the lowest site found at the interface, less that with it on the lowest found in one side's interior, both as an interstitial. It is negative where the dopant prefers the interface, which reaches from about 3.4 Å under the boundary to 3.7 Å over it. The boundary is the height at which Si, below, meets NiSi. The energies in sites count from that lowest site at the interface. Every cell is neutral and has one dopant, so in an interior too the dopants form a sheet. Its carriers can pass to the other side, 1 to 2 nm away, so that reference isn't a bulk crystal's at a set Fermi level. The shift is the doped cell's barrier for electrons less the clean cell's, from the electrostatic potential at the deep atoms of each side, so that it includes any band bending in the first 1 to 2 nm. The barrier for holes changes by as much the other way. A barrier lies between the Fermi level and a band edge of bulk Si, and is negative where the Fermi level is in that band. H was also tried in place of Ni or Si, with DFT only where the potential put that near the lowest. Sites that replace different atoms are compared at the chemical potentials that the crystals Si and NiSi set.", "warnings": ["In r²SCAN the fit leaves NiSi under a mean tension of 3.5 GPa, which can move a misfitting dopant's energy there by tenths of an eV from a relaxed film's."], "dopant_density_in_1e14_per_cm2": 1.12, "segregation_energy_eV": {"from the interior of Si": {"r2SCAN": -1.71, "HSE06": -1.86}, "from the interior of NiSi": {"r2SCAN": -1.03, "HSE06": -1.06}}, "electron_barrier_shift_eV": {"r2SCAN": -0.01, "HSE06": -0.01}, "lowest_site_at_the_interface": {"relaxed_in": "r2SCAN", "place": "the interface", "sort": "as an interstitial", "height_over_the_boundary_A": 0.4, "neighbours": "1 Ni at 1.57 Å and 1 Si at 1.69 Å"}, "partition_energy_eV": {"inside NiSi less inside Si": {"r2SCAN": -0.68, "HSE06": -0.8}}, "barriers_eV": {"r2SCAN": {"clean": {"for electrons": 0.67, "for holes": 0.11}, "doped": {"for electrons": 0.66, "for holes": 0.12}}, "HSE06": {"clean": {"for electrons": 0.9, "for holes": 0.25}, "doped": {"for electrons": 0.89, "for holes": 0.26}}}, "at_a_lower_density_in_r2SCAN": {"dopant_density_in_1e14_per_cm2": 0.56, "segregation_energy_eV": {"from the interior of Si": -1.63, "from the interior of NiSi": -1.06}, "electron_barrier_shift_eV": -0.01, "neighbours_at_the_interface": "1 Ni at 1.57 Å and 1 Si at 1.69 Å"}, "sites": [{"relaxed_in": "r2SCAN", "place": "the interior of Si", "sort": "as an interstitial", "height_over_the_boundary_A": -15.7, "neighbours": "2 Si at 1.61 Å", "counts_as_the_interface": false, "energy_eV": {"r2SCAN": 1.71, "HSE06": 1.86}, "raises_the_upper_ends_levels_against_the_lowers_by_eV": {"r2SCAN": 0.69}}, {"relaxed_in": "r2SCAN", "place": "the interface", "sort": "as an interstitial", "height_over_the_boundary_A": -1.4, "neighbours": "1 Ni at 1.49 Å", "counts_as_the_interface": true, "energy_eV": {"r2SCAN": 0.24}, "electron_barrier_shift_eV": {"r2SCAN": -0.1}}, {"relaxed_in": "r2SCAN", "place": "the interface", "sort": "as an interstitial", "height_over_the_boundary_A": -0.5, "neighbours": "2 Si at 1.65 to 1.71 Å", "counts_as_the_interface": true, "energy_eV": {"r2SCAN": 0.24}, "electron_barrier_shift_eV": {"r2SCAN": -0.11}}, {"relaxed_in": "r2SCAN", "place": "the interface", "sort": "as an interstitial", "height_over_the_boundary_A": 0.4, "neighbours": "1 Ni at 1.57 Å and 1 Si at 1.69 Å", "counts_as_the_interface": true, "energy_eV": {"r2SCAN": 0.0, "HSE06": 0.0}, "electron_barrier_shift_eV": {"r2SCAN": -0.01, "HSE06": -0.01}}, {"relaxed_in": "r2SCAN", "place": "the interface", "sort": "as an interstitial", "height_over_the_boundary_A": 0.7, "neighbours": "1 Ni at 1.56 Å", "counts_as_the_interface": true, "energy_eV": {"r2SCAN": 0.24}, "electron_barrier_shift_eV": {"r2SCAN": 0.03}}, {"relaxed_in": "r2SCAN", "place": "the interior of NiSi", "sort": "as an interstitial", "height_over_the_boundary_A": 6.9, "neighbours": "3 Ni at 1.67 to 1.78 Å", "counts_as_the_interface": false, "energy_eV": {"r2SCAN": 1.04}}, {"relaxed_in": "r2SCAN", "place": "the interior of NiSi", "sort": "as an interstitial", "height_over_the_boundary_A": 8.4, "neighbours": "3 Ni at 1.67 to 1.76 Å", "counts_as_the_interface": false, "energy_eV": {"r2SCAN": 1.03, "HSE06": 1.06}}], "change_in_an_electrons_potential_energy": {"about": "In r²SCAN, with the dopant on that lowest site: the median over the other atoms in slices of 4 Å, against the deep atoms of Si.", "height_over_the_boundary_A": [-29, -26, -22, -18, -14, -10, -5, -2, 2, 6, 10, 14, 16], "eV": [0.0, 0.0, 0.0, 0.0, 0.0, 0.0, 0.0, 0.0, 0.0, 0.01, 0.01, 0.01, 0.01]}, "structures": {"about": "Cartesian positions in Å, both relaxed in r²SCAN. The doped one has the lowest site at the interface, and began with the dopant in a hole of the clean one. Atoms count from 1.", "cell": [[3.8496, 7.6993, 0.0], [-7.6993, 7.6993, 0.0], [0.0, 0.0, 60.9708]], "boundary_z": 37.75, "held_atoms": [1, 2, 9, 10, 17, 18, 25, 26, 33, 34, 41, 42, 49, 50, 51, 52, 53, 54, 55, 56, 57, 58, 59, 60, 204, 205, 206, 207, 220, 221, 222, 223, 236, 237, 238, 239, 252, 253, 254, 255, 268, 269, 270, 271], "clean": ["Si 3.535 7.681 7.873", "Si 0.033 1.907 9.158", "Si -5.745 5.756 10.518", "Si -5.783 7.681 11.877", "Si -0.008 11.530 13.237", "Si -3.854 5.755 14.597", "Si 1.920 9.605 15.958", "Si -1.929 3.830 17.319", "Si -0.315 3.832 7.873", "Si 0.033 5.756 9.159", "Si -5.746 9.605 10.518", "Si 1.917 3.831 11.877", "Si -3.858 7.680 13.237", "Si -3.854 9.605 14.598", "Si -1.929 5.755 15.958", "Si -1.929 7.679 17.318", "Si -0.315 7.681 7.873", "Si 0.033 9.606 9.159", "Si 1.954 5.756 10.518", "Si 1.917 7.681 11.877", "Si -3.858 11.530 13.237", "Si -3.854 13.454 14.597", "Si -1.929 9.605 15.958", "Si -1.929 11.529 17.319", "Si -0.315 11.531 7.873", "Si -3.817 5.756 9.159", "Si -1.896 1.906 10.518", "Si -1.933 3.831 11.877", "Si 3.842 7.680 13.237", "Si -0.005 1.906 14.597", "Si -1.930 13.454 15.958", "Si -5.779 7.679 17.318", "Si -4.165 7.681 7.873", "Si -3.817 9.606 9.159", "Si -1.896 5.756 10.518", "Si -1.933 7.681 11.877", "Si -0.008 3.831 13.237", "Si -0.005 5.755 14.597", "Si -5.779 9.605 15.958", "Si -5.779 11.529 17.319", "Si -4.164 11.531 7.873", "Si -3.816 13.456 9.159", "Si -1.896 9.605 10.518", "Si -1.933 11.530 11.877", "Si -0.008 7.680 13.237", "Si -0.005 9.605 14.598", "Si 1.920 5.755 15.958", "Si 1.920 7.679 17.318", "H 2.062 7.680 7.670", "H -7.448 7.681 6.500", "H 0.252 3.832 6.500", "H -1.788 3.831 7.670", "H -1.788 7.683 7.670", "H 0.252 7.680 6.501", "H -1.788 11.531 7.670", "H -3.599 3.832 6.500", "H -5.638 7.681 7.670", "H -3.597 7.682 6.500", "H -5.637 11.531 7.671", "H -3.597 11.531 6.501", "Si -3.854 15.378 18.679", "Si -0.004 1.904 20.039", "Si -1.928 13.454 21.402", "Si -5.778 7.680 22.763", "Si -0.003 11.527 24.118", "Si -3.856 5.751 25.477", "Si 1.924 9.603 26.849", "Si -1.931 3.830 28.212", "Si -3.853 15.369 29.562", "Si -0.005 3.830 18.680", "Si -0.004 5.755 20.040", "Si -5.779 9.603 21.399", "Si -5.778 11.527 22.759", "Si -3.853 7.681 24.125", "Si -3.852 9.607 25.487", "Si -1.932 5.746 26.836", "Si -1.925 7.673 28.185", "Si -0.009 3.836 29.577", "Si -0.004 7.679 18.678", "Si -0.004 9.603 20.039", "Si 1.921 5.755 21.402", "Si 1.921 7.679 22.764", "Si -3.852 11.526 24.119", "Si -3.852 13.449 25.479", "Si -1.923 9.611 26.846", "Si -1.925 11.536 28.213", "Si -0.003 7.657 29.543", "Si -0.004 11.529 18.680", "Si -3.854 5.755 20.040", "Si 1.921 9.602 21.400", "Si -1.928 3.829 22.758", "Si -3.853 15.379 24.125", "Si -0.003 1.907 25.485", "Si -1.929 13.452 26.841", "Si -5.780 7.679 28.197", "Si -0.003 11.531 29.582", "Si -3.854 7.679 18.678", "Si -3.854 9.603 20.039", "Si -1.929 5.756 21.401", "Si -1.928 7.680 22.763", "Si -0.004 3.827 24.118", "Si -0.004 5.748 25.481", "Si -5.779 9.610 26.848", "Si -5.777 11.531 28.218", "Si -3.848 7.685 29.541", "Si -3.854 11.529 18.680", "Si -3.853 13.454 20.041", "Si -1.929 9.602 21.399", "Si -1.928 11.526 22.758", "Si -0.003 7.679 24.126", "Si 0.000 9.606 25.484", "Si 1.923 5.744 26.839", "Si 1.926 7.666 28.195", "Si -3.847 11.535 29.580", "Si -0.022 1.896 30.914", "Si -5.741 5.768 32.292", "Si -5.772 7.706 33.649", "Si 0.009 11.466 35.071", "Si -4.063 5.712 36.398", "Si -1.727 1.905 37.974", "Si -0.002 5.762 30.946", "Si -5.784 9.593 32.247", "Si -5.773 11.502 33.606", "Si -3.907 7.696 35.088", "Si -3.691 9.689 36.354", "Si -2.002 5.783 37.556", "Si -0.018 9.568 30.900", "Si 1.926 5.772 32.310", "Si 1.911 7.706 33.685", "Si -3.771 11.503 34.866", "Si -3.848 13.397 36.214", "Si -2.267 7.785 38.707", "Si -3.834 5.784 30.920", "Si 1.890 9.587 32.263", "Si -1.997 3.822 33.589", "Si 0.010 0.012 35.015", "Si 0.012 1.956 36.363", "Si -2.168 13.195 37.837", "Si -3.844 9.594 30.916", "Si -1.930 5.791 32.313", "Si -1.928 7.685 33.750", "Si -0.072 3.782 34.877", "Si -0.032 5.691 36.228", "Si -5.747 10.341 37.471", "Si -3.840 13.460 30.950", "Si -1.921 9.555 32.285", "Si -1.840 11.497 33.589", "Si 0.027 7.764 35.120", "Si 0.037 9.645 36.636", "Si 1.928 5.040 37.331", "Ni -5.861 9.662 39.691", "Ni 0.779 4.334 40.373", "Si -3.802 9.717 38.960", "Si -4.628 11.447 40.749", "Ni -2.969 8.458 42.410", "Ni -4.143 10.689 43.003", "Si -5.232 9.022 41.822", "Si 1.263 3.597 43.589", "Ni -0.466 6.515 39.768", "Ni -1.244 9.086 40.318", "Si 1.891 6.129 39.381", "Si 0.825 8.195 40.809", "Ni 2.346 5.218 42.394", "Ni 1.210 7.523 43.044", "Si 0.089 5.824 41.917", "Si -1.030 8.241 43.635", "Ni -2.566 11.567 39.612", "Ni -3.786 13.638 40.447", "Si -0.415 10.983 39.132", "Si -5.179 5.426 40.746", "Ni 0.052 9.830 42.382", "Ni -1.050 12.223 43.012", "Si -2.165 10.650 41.739", "Si -3.324 12.884 43.521", "Ni 2.879 8.185 39.696", "Ni -2.376 2.676 40.278", "Si -6.408 7.429 39.241", "Si -0.033 2.162 40.918", "Ni -6.016 6.835 42.350", "Ni 0.485 1.402 43.096", "Si 3.219 7.462 41.904", "Si -1.842 2.031 43.618", "Ni -3.042 5.229 39.689", "Ni -4.279 7.652 40.189", "Si -1.078 4.114 39.054", "Si -2.252 6.872 41.066", "Ni -0.762 3.649 42.432", "Ni -1.870 5.993 43.142", "Si -2.930 4.332 41.829", "Si -4.090 6.748 43.606", "Ni -1.899 9.864 37.856", "Ni -5.660 9.812 45.120", "Ni 0.883 4.401 45.786", "Si -3.396 9.184 44.576", "Si -4.540 11.441 46.317", "Ni -2.997 8.345 47.832", "Ni -5.662 9.812 50.557", "Ni 0.883 4.413 51.214", "Ni -4.153 10.652 48.504", "Si -3.394 9.131 50.017", "Si -5.266 9.025 47.302", "Si 1.271 3.621 49.037", "Si -4.553 11.446 51.802", "Ni -3.007 8.348 53.259", "Ni -4.162 10.658 53.937", "Si -5.272 9.029 52.725", "Si 1.272 3.640 54.471", "Ni -0.269 6.713 45.117", "Ni -1.424 9.052 45.796", "Si 1.985 6.023 44.569", "Si 0.834 8.346 46.332", "Ni 2.389 5.254 47.828", "Ni -0.272 6.728 50.559", "Ni -1.425 9.032 51.223", "Ni 1.233 7.555 48.509", "Si 1.997 6.041 50.020", "Si 0.123 5.926 47.297", "Si -1.034 8.247 49.049", "Si 0.834 8.366 51.802", "Ni 2.382 5.269 53.259", "Ni 1.227 7.579 53.937", "Si 0.117 5.949 52.725", "Si -1.038 8.259 54.471", "Ni -2.580 11.380 45.085", "Ni -3.731 13.657 45.746", "Si -0.329 10.685 44.543", "Si -1.472 12.988 46.323", "Ni 0.073 9.875 47.836", "Ni -2.580 11.353 50.559", "Ni -3.732 13.654 51.218", "Ni -1.078 12.191 48.509", "Si -0.315 10.665 50.019", "Si -2.190 10.575 47.287", "Si -3.342 12.871 49.044", "Si -1.473 12.986 51.803", "Ni 0.073 9.888 53.259", "Ni -1.082 12.198 53.937", "Si -2.192 10.569 52.725", "Si -3.347 12.879 54.471", "Ni 2.803 8.238 45.111", "Ni -2.222 2.855 45.793", "Si -6.454 7.588 44.573", "Si 0.059 2.181 46.320", "Ni -6.080 6.805 47.826", "Ni 2.806 8.269 50.560", "Ni -2.194 2.874 51.222", "Ni 0.459 1.401 48.505", "Si -6.474 7.587 50.016", "Si 3.204 7.461 47.295", "Si -1.810 2.081 49.048", "Si 0.065 2.207 51.802", "Ni -6.087 6.809 53.259", "Ni 0.458 1.419 53.937", "Si 3.197 7.489 52.725", "Si -1.807 2.100 54.471", "Ni -3.364 5.193 45.120", "Ni -4.494 7.520 45.782", "Si -1.099 4.472 44.618", "Si -2.240 6.822 46.326", "Ni -0.705 3.707 47.825", "Ni -3.352 5.193 50.558", "Ni -4.503 7.495 51.216", "Ni -1.845 6.022 48.505", "Si -1.086 4.501 50.016", "Si -2.967 4.398 47.293", "Si -4.109 6.712 49.042", "Si -2.245 6.828 51.801", "Ni -0.697 3.729 53.259", "Ni -1.852 6.039 53.937", "Si -2.962 4.410 52.725", "Si -4.117 6.719 54.471"], "doped": ["Si 3.535 7.681 7.873", "Si 0.033 1.907 9.158", "Si -5.745 5.758 10.517", "Si -5.779 7.684 11.875", "Si -0.004 11.534 13.235", "Si -3.849 5.760 14.594", "Si 1.927 9.612 15.954", "Si -1.921 3.838 17.314", "Si -0.315 3.832 7.873", "Si 0.033 5.756 9.159", "Si -5.745 9.608 10.517", "Si 1.920 3.834 11.875", "Si -3.854 7.685 13.235", "Si -3.848 9.610 14.594", "Si -1.923 5.762 15.954", "Si -1.921 7.687 17.313", "Si -0.315 7.681 7.873", "Si 0.033 9.606 9.159", "Si 1.954 5.758 10.517", "Si 1.920 7.684 11.875", "Si -3.854 11.534 13.234", "Si -3.849 13.460 14.594", "Si -1.923 9.612 15.954", "Si -1.921 11.537 17.314", "Si -0.315 11.531 7.873", "Si -3.817 5.756 9.159", "Si -1.895 1.909 10.517", "Si -1.930 3.834 11.875", "Si 3.845 7.685 13.235", "Si 0.001 1.911 14.594", "Si -1.923 13.461 15.954", "Si -5.770 7.687 17.313", "Si -4.165 7.681 7.873", "Si -3.817 9.606 9.159", "Si -1.895 5.758 10.517", "Si -1.930 7.684 11.875", "Si -0.004 3.835 13.234", "Si 0.001 5.760 14.594", "Si -5.772 9.612 15.954", "Si -5.770 11.537 17.314", "Si -4.164 11.531 7.874", "Si -3.816 13.456 9.159", "Si -1.895 9.608 10.517", "Si -1.930 11.533 11.875", "Si -0.004 7.685 13.235", "Si 0.001 9.610 14.594", "Si 1.927 5.762 15.954", "Si 1.929 7.687 17.313", "H 2.062 7.680 7.670", "H -7.448 7.681 6.500", "H 0.252 3.832 6.500", "H -1.788 3.831 7.670", "H -1.788 7.683 7.671", "H 0.252 7.680 6.501", "H -1.788 11.531 7.671", "H -3.599 3.832 6.500", "H -5.638 7.681 7.670", "H -3.597 7.682 6.500", "H -5.637 11.531 7.671", "H -3.597 11.531 6.501", "Si -3.845 15.388 18.673", "Si 0.007 1.914 20.033", "Si -1.916 13.466 21.394", "Si -5.764 7.692 22.755", "Si 0.012 11.541 24.109", "Si -3.839 5.766 25.469", "Si 1.941 9.620 26.838", "Si -1.912 3.846 28.201", "Si -3.832 15.391 29.548", "Si 0.005 3.840 18.674", "Si 0.008 5.766 20.034", "Si -5.766 9.615 21.392", "Si -5.764 11.540 22.751", "Si -3.838 7.695 24.116", "Si -3.835 9.622 25.477", "Si -1.915 5.762 26.827", "Si -1.906 7.691 28.174", "Si 0.011 3.854 29.566", "Si 0.005 7.689 18.673", "Si 0.008 9.613 20.033", "Si 1.933 5.767 21.394", "Si 1.935 7.692 22.756", "Si -3.837 11.541 24.110", "Si -3.836 13.464 25.470", "Si -1.906 9.628 26.835", "Si -1.906 11.553 28.203", "Si 0.017 7.678 29.533", "Si 0.005 11.539 18.674", "Si -3.842 5.765 20.034", "Si 1.933 9.615 21.393", "Si -1.914 3.842 22.750", "Si -3.838 15.393 24.116", "Si 0.014 1.922 25.475", "Si -1.911 13.469 26.831", "Si -5.761 7.698 28.184", "Si 0.017 11.549 29.571", "Si -3.845 7.689 18.673", "Si -3.842 9.613 20.033", "Si -1.917 5.768 21.394", "Si -1.914 7.692 22.756", "Si 0.011 3.842 24.109", "Si 0.013 5.763 25.472", "Si -5.761 9.627 26.836", "Si -5.758 11.548 28.208", "Si -3.829 7.704 29.528", "Si -3.845 11.539 18.675", "Si -3.842 13.465 20.034", "Si -1.916 9.614 21.392", "Si -1.914 11.539 22.750", "Si 0.011 7.693 24.117", "Si 0.017 9.621 25.475", "Si 1.940 5.761 26.830", "Si 1.945 7.685 28.185", "Si -3.828 11.553 29.568", "Si 0.001 1.916 30.904", "Si -5.719 5.787 32.275", "Si -5.743 7.719 33.636", "Si 0.028 11.499 35.050", "Si -4.035 5.731 36.395", "Si -1.704 2.037 37.870", "Si 0.018 5.782 30.932", "Si -5.761 9.611 32.239", "Si -5.739 11.531 33.585", "Si -3.883 7.715 35.083", "Si -3.675 9.708 36.350", "Si -1.971 5.762 37.558", "Si 0.003 9.588 30.892", "Si 1.951 5.796 32.289", "Si 1.934 7.726 33.670", "Si -3.749 11.526 34.863", "Si -3.827 13.416 36.219", "Si -2.258 7.767 38.716", "Si -3.813 5.803 30.905", "Si 1.914 9.609 32.253", "Si -1.973 3.849 33.575", "Si 0.035 0.022 34.994", "Si 0.054 1.996 36.289", "Si -2.140 13.207 37.836", "Si -3.823 9.612 30.905", "Si -1.910 5.815 32.298", "Si -1.907 7.705 33.741", "Si -0.035 3.834 34.847", "Si -0.002 5.722 36.234", "Si -5.735 10.347 37.466", "Si -3.817 13.482 30.932", "Si -1.902 9.575 32.276", "Si -1.824 11.521 33.575", "Si 0.053 7.784 35.108", "Si 0.028 9.679 36.606", "Si 1.951 5.051 37.344", "Ni -5.855 9.659 39.687", "Ni 0.757 4.295 40.425", "Si -3.790 9.708 38.960", "Si -4.629 11.446 40.745", "Ni -2.967 8.455 42.414", "Ni -4.149 10.683 43.000", "Si -5.234 9.017 41.820", "Si 1.255 3.591 43.585", "Ni -0.453 6.489 39.782", "Ni -1.241 9.089 40.312", "Si 1.912 6.017 39.463", "Si 0.806 8.181 40.831", "Ni 2.346 5.212 42.396", "Ni 1.213 7.517 43.047", "Si 0.079 5.812 41.946", "Si -1.037 8.235 43.647", "Ni -2.566 11.567 39.607", "Ni -3.753 13.637 40.470", "Si -0.418 10.993 39.131", "Si -5.176 5.424 40.751", "Ni 0.037 9.822 42.393", "Ni -1.060 12.218 43.015", "Si -2.170 10.647 41.735", "Si -3.328 12.878 43.526", "Ni 2.852 8.153 39.666", "Ni -2.393 2.664 40.291", "Si -6.367 7.418 39.268", "Si -0.048 2.137 40.909", "Ni -6.016 6.833 42.356", "Ni 0.476 1.390 43.086", "Si 3.212 7.456 41.896", "Si -1.855 2.019 43.625", "Ni -3.039 5.228 39.700", "Ni -4.253 7.658 40.199", "Si -1.080 4.110 39.097", "Si -2.237 6.867 41.078", "Ni -0.776 3.624 42.442", "Ni -1.879 5.985 43.155", "Si -2.939 4.324 41.838", "Si -4.094 6.745 43.611", "Ni -1.888 9.853 37.856", "Ni -5.670 9.804 45.117", "Ni 0.880 4.397 45.789", "Si -3.401 9.181 44.579", "Si -4.548 11.436 46.318", "Ni -3.001 8.342 47.832", "Ni -5.665 9.810 50.558", "Ni 0.881 4.411 51.215", "Ni -4.158 10.650 48.505", "Si -3.397 9.128 50.018", "Si -5.271 9.022 47.304", "Si 1.267 3.618 49.038", "Si -4.556 11.444 51.802", "Ni -3.007 8.349 53.259", "Ni -4.162 10.658 53.937", "Si -5.272 9.029 52.725", "Si 1.272 3.640 54.471", "Ni -0.269 6.707 45.117", "Ni -1.431 9.046 45.804", "Si 1.985 6.015 44.575", "Si 0.830 8.340 46.337", "Ni 2.386 5.250 47.831", "Ni -0.275 6.725 50.558", "Ni -1.427 9.031 51.224", "Ni 1.228 7.551 48.512", "Si 1.995 6.039 50.022", "Si 0.120 5.921 47.300", "Si -1.039 8.243 49.051", "Si 0.832 8.363 51.803", "Ni 2.382 5.269 53.259", "Ni 1.227 7.579 53.937", "Si 0.117 5.949 52.725", "Si -1.038 8.259 54.471", "Ni -2.588 11.373 45.090", "Ni -3.734 13.652 45.752", "Si -0.337 10.681 44.551", "Si -1.476 12.985 46.325", "Ni 0.068 9.871 47.840", "Ni -2.584 11.351 50.558", "Ni -3.734 13.652 51.219", "Ni -1.081 12.188 48.511", "Si -0.317 10.664 50.021", "Si -2.195 10.574 47.291", "Si -3.344 12.869 49.045", "Si -1.475 12.984 51.803", "Ni 0.073 9.888 53.259", "Ni -1.082 12.198 53.937", "Si -2.192 10.569 52.725", "Si -3.347 12.879 54.471", "Ni 2.800 8.232 45.115", "Ni -2.229 2.848 45.799", "Si -6.458 7.583 44.577", "Si 0.053 2.176 46.325", "Ni -6.083 6.802 47.828", "Ni 2.804 8.266 50.561", "Ni -2.195 2.873 51.222", "Ni 0.456 1.399 48.507", "Si -6.477 7.585 50.018", "Si 3.200 7.456 47.298", "Si -1.814 2.077 49.048", "Si 0.063 2.205 51.802", "Ni -6.087 6.809 53.259", "Ni 0.458 1.419 53.937", "Si 3.197 7.489 52.725", "Si -1.807 2.100 54.471", "Ni -3.369 5.188 45.124", "Ni -4.498 7.518 45.786", "Si -1.103 4.461 44.624", "Si -2.243 6.818 46.326", "Ni -0.710 3.704 47.826", "Ni -3.355 5.191 50.560", "Ni -4.505 7.494 51.217", "Ni -1.849 6.019 48.506", "Si -1.089 4.499 50.016", "Si -2.972 4.394 47.296", "Si -4.112 6.710 49.043", "Si -2.247 6.826 51.801", "Ni -0.697 3.729 53.259", "Ni -1.852 6.039 53.937", "Si -2.962 4.410 52.725", "Si -4.117 6.719 54.471", "H 2.422 8.097 38.156"]}, "run_times": ["r²SCAN relaxation in our DFT code, 34 runs (271 to 272 atoms): 441 to 1,415 s each on 16 vCPUs (AMD EPYC, Intel Xeon).", "search of the dopant's sites with the learned potential PET-MAD (271 atoms): 1,888 s on 16 vCPUs (AMD EPYC).", "r²SCAN single point in our DFT code, 10 runs (2 to 272 atoms): 3 to 416 s each on 16 vCPUs (AMD EPYC).", "r²SCAN relaxation in our DFT code, 2 runs (272 atoms): 782 to 965 s each on 32 vCPUs (AMD EPYC).", "r²SCAN single point in our DFT code, 13 runs (271 to 543 atoms): 414 to 998 s each on 32 vCPUs (AMD EPYC).", "HSE06 single point in our DFT code, 4 runs (271 to 272 atoms): 762 to 1,128 s each on 60 vCPUs (Intel Xeon).", "HSE06 single point in our DFT code, 4 runs (271 to 272 atoms): 474 to 487 s each on 32 vCPUs (AMD EPYC).", "r²SCAN relaxation in our DFT code, 4 runs (542 to 543 atoms): 607 to 2,828 s each on 60 vCPUs (AMD EPYC, Intel Xeon).", "r²SCAN band edges of a bulk crystal in our DFT code, 2 runs (2 atoms): 5 s each on 16 vCPUs (AMD EPYC).", "HSE06 band edges of a bulk crystal in our DFT code (2 atoms): 7 s on 16 vCPUs (AMD EPYC)."]}